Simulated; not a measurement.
{"formula": "La7Rh3", "space_group": "P6_3mc", "property": "orbital make-up of the electronic states", "method": {"name": "r²SCAN, with Löwdin's projections of the states", "program": "our DFT code", "known_error": "In our tests on 61 crystals, our DFT code and VASP agreed within 0.05 eV on a centre and 1 point on a share nine times in ten, but another choice of orbitals often changes a share by 10 to 60% of itself, and typically moves a centre by 0.1 eV, or by 0.3 for an early metal's d and 0.7 for a metal's p."}, "notes": ["Our DFT code projects the states on free atoms' orbitals, made orthogonal by Löwdin's method, and our own script averages over energy, so counts and shares are approximate.", "A shell's centre is the mean energy of the middle 80% of its filled states, over all its element's atoms, and its marks are the means around their 10% and 90% points. Its count includes its share of the bonds, so a formally empty shell has one too.", "Energies are from the Fermi level, and states are counted down to −12 eV, or −17 for La 5d. A shell may have gaps between its marks, so its centre is a mean and needn't be a level. Weight in a distant band can pull a mark far out, and the centre too.", "Densities of states are of both spins, and are converged to about 5%, except beside narrow peaks and in dips. Those at the Fermi level are averaged over about 0.1 eV, so beside a steep edge they take in its tail.", "The rest of the states lies in shells that aren't named, such as most elements' outer s, or in no orbital, as between the atoms. Most metals' empty p shells aren't projected on, so their neighbours' counts and shares take in part of that weight.", "The d shell of La is wide enough to take in part of the neighbours' states, so its weight in the filled states and at the Fermi level can be too high.", "The f shell of La is empty in the free atom, so its count is mixed in from other states, and its weight in the filled states and at the Fermi level depends much on the projection."], "structure": {"cell": {"a": 10.098, "c": 6.659}, "sites": [["La", "2b", "1/3", "2/3", 0], ["La", "6c", 0.1243, 0.8757, 0.245], ["La", "6c", 0.4628, 0.5372, 0.5427], ["Rh", "6c", 0.1871, 0.8129, 0.7744]], "relaxed_in": "r²SCAN", "starting_structure": "a calculated one from the Materials Project"}, "values": {"filled_shells": {"La 5d": {"electrons_per_atom": 2.2, "centre_eV": -1.55, "lower_mark_eV": -3.1, "upper_mark_eV": -0.2}, "La 4f": {"electrons_per_atom": 0.2, "centre_eV": -1.67, "lower_mark_eV": -2.9, "upper_mark_eV": -0.2}, "Rh 4d": {"electrons_per_atom": 8.3, "centre_eV": -2.58, "lower_mark_eV": -3.1, "upper_mark_eV": -1.9}}, "states_at_the_fermi_level_per_eV_per_atom": 1.04, "mean_states_per_eV_per_atom_in_ranges_from_the_fermi_level": {"−1.5 to 0 eV": 0.8, "−0.3 to 0 eV": 1.1, "0 to 0.3 eV": 0.96, "0 to 1.5 eV": 1.18}, "shares_at_the_fermi_level_percent": {"La 5d": 74, "Rh 4d": 7, "La 4f": 6, "the rest": 13}, "states_at_the_fermi_level_per_eV_per_atom_of_its_element": {"La 5d": 1.1, "La 4f": 0.094, "Rh 4d": 0.24}}, "ground_state": {"method": "r²SCAN", "program": "our DFT code", "energy_above_hull_meV_per_atom": 0, "magnetic_order": "none"}, "notes_on_the_results": {"notes": ["Within 1.5 eV of the Fermi level the density of states, per eV and atom and averaged over about 0.1 eV, is highest (1.90) at the upper end of that range. Within 1.5 eV of the Fermi level it is lowest (0.49) at the lower end of that range."]}, "run_times": {"this_property": ["Our DFT code, r²SCAN single point with density of states (20 atoms, 96 k-points, 640-point k-mesh for the density of states): 1.8 min on 16 vCPUs (AMD EPYC)."]}}